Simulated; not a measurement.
{"formula": "LaNiZn", "space_group": "C2/m", "property": "Bader charges", "method": {"name": "r²SCAN, with Bader's analysis of the density", "program": "our DFT code", "known_error": "In our tests on over 100 crystals, our DFT code's and VASP's mean charges of an element differed by 0.01 e in the median, and by about 0.3 e at most, in perchlorates, where our DFT code's match a calculation with all the electrons."}, "notes": ["A Bader charge is not an oxidation state: in a salt it's usually smaller, and in an alloy it also counts how the atoms share the space.", "Our own script averages the atoms' charges, and gives any maximum of the density on a bond between two like atoms of a non-metal or metalloid to those atoms.", "Electrons between the atoms, as in an electride, count as an atom's unless the density has a maximum there."], "structure": {"cell": {"a": 11.343, "b": 4.288, "c": 5.108, "beta": 100.26}, "sites": [["La", "4i", 0.1185, 0, 0.3105], ["Ni", "4i", 0.2085, 0, 0.8686], ["Zn", "4i", 0.3996, 0, 0.1917]], "relaxed_in": "r²SCAN", "starting_structure": "a calculated one from the Open Quantum Materials Database"}, "values": {"mean_charges_e": {"La": 1.26, "Ni": -0.77, "Zn": -0.49}, "mean_basin_volumes_Å3": {"La": 23.4, "Ni": 17.1, "Zn": 20.6}}, "ground_state": {"method": "r²SCAN", "program": "our DFT code", "energy_above_hull_meV_per_atom": 0, "magnetic_order": "none"}, "run_times": {"this_property": ["Our DFT code, r²SCAN single point with Bader charges (6 atoms, 768 k-points): 42 s on 4 vCPUs (AMD EPYC)."]}}